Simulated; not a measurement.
{"formula": "NbVWMo", "space_group": "F-43m", "property": "plasma frequency and Fermi velocity", "method": {"name": "r²SCAN", "program": "The DFT code and BoltzTraP2 26.3.1", "known_error": "In our tests on 28 metals, its plasma frequencies missed the measured ones by 13% in the median and were mostly too high, most of all in the magnets Fe and FeSn, at 1.7 and 2.6 times the measured."}, "notes": ["BoltzTraP2 interpolated the bands from 120 irreducible k-points. The sums over the Fermi surface are at 300 K, without spin–orbit coupling. The plasma frequency is Drude's, unscreened. All electrons are taken to have one mean free path λ, which isn't calculated. Correlations that make electrons heavier are left out."], "structure": {"cell": {"a": 6.294}, "sites": [["Nb", "4a", 0, 0, 0], ["V", "4c", 0.25, 0.25, 0.25], ["W", "4b", 0.5, 0.5, 0.5], ["Mo", "4d", 0.75, 0.75, 0.75]], "relaxed_in": "r²SCAN", "starting_structure": "a calculated one from the Alexandria database"}, "values": {"plasma_frequency_eV": 7.5, "rms_fermi_velocity_1e5_m_per_s": 6.57, "resistivity_times_mean_free_path_1e-16_ohm_m2": 6.55}, "ground_state": {"method": "r²SCAN", "program": "dft", "energy_above_hull_meV_per_atom": 39, "magnetic_order": "none"}, "notes_on_the_results": {"notes": ["On their own k-mesh, these sums have 0.78 states per eV and atom at the Fermi level."]}, "run_times": {"this_property": ["r²SCAN single point with band energies, 3 runs (4 atoms, 9×9×9 k-mesh): from 8 s (bands at 56 k-points) to 15 s (bands at 320 k-points) on 4 vCPUs (AMD EPYC), summing to 33 s.", "BoltzTraP2, band interpolation and Boltzmann transport, 2 runs (4 atoms, 5 bands): 13 s (120 irreducible k-points) and 14 s (56 irreducible k-points) on 4 vCPUs (AMD EPYC).", "Together these used 4.0 vCPU-minutes."]}}